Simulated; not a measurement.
{"formula": "BiCrUO6", "space_group": "P-31c", "property": "electric field gradients and quadrupole couplings", "method": {"name": "r²SCAN+U (U = 1 eV on Cr and 1 eV on uranium)", "program": "dft", "known_error": "In our tests on 74 crystals, none a known magnet or with a U, 83 quadrupole couplings lay typically 10% from the measured ones, but small ones can be far off, and in four salts with nearly degenerate d orbitals Fe's Mössbauer splittings were mostly 1.6 to 3 times too large."}, "notes": ["The gradients are for atoms at rest. Vzz is the tensor's principal value of largest size. A coupling is the size of eQVzz/h, for the isotope's tabulated quadrupole moment Q (Stone, IAEA, INDC(NDS)-0833, 2021, and for Bi arXiv:2503.19488). The gradients are calculated with harder PAW data than usual, which can change the gradients at elements other than Bi by about a tenth.", "Spin–orbit coupling is left out, which can move the gradients at and beside Bi and U. In our tests it moved some heavy elements' by next to nothing, and Bi's in Bi₂Se₃ by over half.", "The gradients are those of the magnetic state, whose order, uneven filling of the orbitals or slight distortion can give a site a gradient or an asymmetry that the structure's symmetry forbids. Where it makes a site's atoms differ, the largest is given. An NQR line leaves out the hyperfine field of that order, which would split it.", "The remaining notes are on the crystal's structure and ground state.", "In our tests on oxides, the gap in r²SCAN with a U missed measured ones by 0.5 eV on average, and was about as often too wide as too narrow.", "With spin–orbit coupling a gap in r²SCAN+U is usually too narrow, so it needn't be nearer the real one than the gap without.", "r²SCAN+U can choose the wrong magnetic order, or give one to a crystal that really has none."], "values": {"sites": {"Bi": {"Vzz_1e21_V_per_m2": -4.99, "asymmetry": 0.0, "Vzz_axis": "along c", "isotope": "209Bi", "quadrupole_coupling_size_MHz": 50.9, "highest_NQR_line_MHz": 8.48}, "Cr": {"Vzz_1e21_V_per_m2": -0.58, "asymmetry": 0.0, "isotope": "53Cr", "quadrupole_coupling_size_MHz": 2.11, "highest_NQR_line_MHz": 1.05}, "U": {"Vzz_1e21_V_per_m2": null}, "O": {"Vzz_1e21_V_per_m2": -4.12, "asymmetry": 0.78, "isotope": "17O", "quadrupole_coupling_size_MHz": 2.55, "highest_NQR_line_MHz": 0.7}}}, "structure": {"cell": {"a": 5.375, "c": 9.925}, "sites": [["Bi", "2b", 0, 0, 0], ["Cr", "2c", "1/3", "2/3", 0.25], ["U", "2d", "2/3", "1/3", 0.25], ["O", "12i", 0.0126, 0.3655, 0.1404]], "relaxed_in": "r²SCAN+U (U = 1 eV on Cr and 1 eV on uranium)", "starting_structure": "a calculated one from the Alexandria database"}, "ground_state": {"method": "r²SCAN+U", "program": "dft", "energy_above_hull_meV_per_atom": 40, "magnetic_order": "antiferromagnetic"}, "notes_on_the_results": {"notes": ["In 10²¹ V/m², Vzz comes out as +36.0 (asymmetry 0.00) at U. That isn't given as a value, since the f shell may be partly filled, and this calculation can't be relied on for which of its orbitals are filled.", "By Löwdin's projections, Bi's p orbital along the axis of Vzz holds 0.49 electrons, and the two across it 0.48 each on average. These counts move charge from anions to cations, so they compare only between sites with like neighbours, and to about 0.03 electron. In our tests an imbalance of under 0.2 electron followed the gradient poorly."]}, "run_times": {"this_property": ["r²SCAN+U single point with electric field gradients (18 atoms, 196 k-points, spin-polarised, 800 eV cutoff): 72 s on 16 vCPUs (Intel Xeon).", "r²SCAN+U single point (18 atoms, 196 k-points, spin-polarised): 32 s on 16 vCPUs (AMD EPYC).", "Together these used 28 vCPU-minutes."]}}